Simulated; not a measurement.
{"formula": "Mn2GeSe4", "space_group": "Pnma", "property": "a calculation that gave no result", "of": {"calculation": "the electrons' response", "settings": {"functional": "hse06"}}, "method": {"name": "the electrons' response in HSE06, for the crystal as relaxed in r²SCAN", "program": "dft"}, "notes": ["The remaining notes are on the crystal's structure and ground state.", "A non-collinear magnetic order, of which none was calculated, may be lower.", "r²SCAN can choose the wrong magnetic order, or give one to a crystal that really has none."], "caution": "The crystal's structure or ground state is in some doubt; see the notes after the results.", "structure": {"cell": {"a": 13.373, "b": 7.771, "c": 6.324}, "sites": [["Mn", "4a", 0, 0, 0], ["Mn", "4c", 0.2309, 0.25, 0.4962], ["Ge", "4c", 0.4119, 0.25, 0.9121], ["Se", "4c", 0.0732, 0.25, 0.7472], ["Se", "4c", 0.4074, 0.25, 0.2823], ["Se", "8d", 0.1686, 0.5128, 0.2458]], "relaxed_in": "r²SCAN", "starting_structure": "a measured one from the Crystallography Open Database"}, "ground_state": {"method": "r²SCAN", "program": "dft", "energy_above_hull_meV_per_atom": 6, "magnetic_order": "antiferromagnetic"}, "notes_on_the_results": {"notes": ["It was stopped before it finished.", "The remaining notes are on the crystal's structure and ground state.", "Without a U, the gap in r²SCAN of a compound with moments on an open d shell can be several times too narrow."]}, "run_times": {"this_calculation": ["HSE06 single point (28 atoms, 18 k-points, spin-polarised): 1.9 min on 16 vCPUs (AMD EPYC).", "HSE06 DFPT permittivity and Born charges with their ground state, unfinished (28 atoms, 18 k-points, spin-polarised): 10 h on 32 vCPUs (AMD EPYC).", "Together these used 321 vCPU-hours."]}}